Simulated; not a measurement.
{"formula": "CsAuBr3", "space_group": "I4/mmm", "property": "each d shell's own U and V, and the gap and moments with them", "method": {"name": "linear response for U and V in r²SCAN, starting from the crystal as relaxed in r²SCAN+rVV10", "program": "dft", "settings": {"element": "Au"}, "run_in": "r²SCAN+U+V", "as_run": ["The DFT code calculated U and V by linear response in r²SCAN, without spin and with no atom moved, and repeated that until they were self-consistent."], "by_quantity": ["band gap: r²SCAN with its own U and V"], "in_general": "U, the repulsion within a d shell, and V, that with the ligands' p shells, come from their occupations' response to shifted levels, self-consistently in r²SCAN, on the ground state's structure and magnetic order. A U belongs to its functional and orbitals, here the 2+ ions'. Gaps missed measured ones by 0.4 eV on average in chlorides, bromides and chalcogenides, and 1 in oxides. MnF₂'s is over 3 eV too narrow. The DFT code calculates the states, their responses and each U and V. Our own scripts take means, gaps and orbitals' shares from its outputs, and the middle of any V that it gives only as a range.", "caveats": ["U and V are calculated, but the orbitals on which they act were chosen here partly for giving gaps nearer to some measured ones, perhaps including this crystal's."]}, "notes": ["The DFT code calculated U and V by linear response in r²SCAN, without spin and with no atom moved, and repeated that until they were self-consistent."], "values": {"mean_U_by_linear_response_in_r²SCAN_in_eV": 6.01, "mean_V_to_the_ligands_by_linear_response_in_r²SCAN_in_eV": 0.07, "band_gap_by_r²SCAN+U+V_in_eV": 0.13, "band_gap_by_r²SCAN+U_with_its_own_U_and_no_V_in_eV": 0.09, "largest_moment_of_an_atom_by_r²SCAN+U+V_in_μB": 0}, "structure": {"cell": {"a": 7.677, "c": 11.26}, "sites": [["Cs", "4d", 0, 0.5, 0.25], ["Au", "2a", 0, 0, 0], ["Au", "2b", 0, 0, 0.5], ["Br", "4e", 0, 0, 0.2174], ["Br", "8h", 0.2704, 0.2704, 0]], "relaxed_in": "r²SCAN+rVV10", "starting_structure": "a calculated one from the Materials Project"}, "notes_on_the_results": {"notes": ["U: Au2 6.01 eV. V: Au–Br 0.00 eV at 2.49 Å and 0.21 eV at 3.18 Å.", "The d shell is full on Au1, which gets no U, since a full shell barely responds. Where the same element also has open shells, the full ones' bonds keep a V, of −0.63 to 0.27 eV.", "Raising the d levels of one Au atom drives electrons out of its shell at 0.115 per eV with the potential held, and at 0.0670 once the other electrons have responded. U is roughly the difference of those two rates' reciprocals.", "Occupations of the natural d orbitals, out of 1: Au2, 9.46 electrons, 0.99 × 3, 0.97, 0.78 of each spin; Au1, 9.57 electrons, 0.99 × 3, 0.95, 0.87 of each spin.", "Band gap: U and V give 0.13 eV, the same U alone gives 0.09 eV, and plain r²SCAN gives 0.29 eV. A U lowers any orbital that bonding has more than half filled, even a formally empty one, and so can narrow a gap.", "Within 0.3 eV of the k-mesh's band edges, the valence band is 51% Br p and 36% Au d, and the conduction band 71% Br p and 25% Au d. Here d is counted on the 2+ ions' orbitals."]}, "run_times": {"this_calculation": ["r²SCAN+U+V self-consistent Hubbard parameters by DFPT with ground states and bands (10 atoms, 2×2×2 k-mesh, 4-point q-mesh): 7.0 min on 4 vCPUs (AMD EPYC)."]}}